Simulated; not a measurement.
{"formula": "Cu3VS4", "space_group": "P-43m", "property": "electric field gradients and quadrupole couplings", "method": {"name": "r²SCAN", "program": "dft", "known_error": "In our tests on 74 crystals, 83 quadrupole couplings of various elements lay typically 10% from the measured ones, and within 25% four times in five, though small ones can be far off."}, "notes": ["The gradients are for atoms at rest. Vzz is the tensor's principal value of largest size. A coupling is the size of eQVzz/h, for the isotope's tabulated quadrupole moment Q (Stone, IAEA, INDC(NDS)-0833, 2021).", "The remaining notes are on the crystal's structure and ground state.", "r²SCAN puts Cu's and Ag's filled d levels too high, so such a compound's gap is typically 0.6 to 1.1 eV too narrow, and can close."], "values": {"sites": {"Cu": {"Vzz_1e21_V_per_m2": -1.76, "asymmetry": 0.0, "Vzz_axis": "along ⟨100⟩", "isotope": "63Cu", "quadrupole_coupling_size_MHz": 9.35, "highest_NQR_line_MHz": 4.67}, "V": {"Vzz_1e21_V_per_m2": 0.0}, "S": {"Vzz_1e21_V_per_m2": -2.25, "asymmetry": 0.0, "isotope": "33S", "quadrupole_coupling_size_MHz": 3.77, "highest_NQR_line_MHz": 1.88}}}, "structure": {"cell": {"a": 5.377}, "sites": [["Cu", "3c", 0, 0.5, 0.5], ["V", "1b", 0.5, 0.5, 0.5], ["S", "4e", 0.2634, 0.2634, 0.2634]], "relaxed_in": "r²SCAN", "starting_structure": "a measured one from the Crystallography Open Database"}, "ground_state": {"method": "r²SCAN", "program": "dft", "energy_above_hull_meV_per_atom": 0, "magnetic_order": "none"}, "notes_on_the_results": {"notes": ["By Löwdin's projections, Cu's d orbitals hold 9.70 electrons, and dxy + dx²−y² − (dxz + dyz)/2 − dz² is +0.03, with z along the axis of Vzz. These counts move charge from anions to cations, so they compare only between sites with like neighbours, and to about 0.03 electron. A positive imbalance makes Vzz more positive, but uneven p orbitals, which aren't counted, often outweigh it."]}, "run_times": {"this_property": ["r²SCAN single point with electric field gradients (8 atoms, 256 k-points): 8 s on 4 vCPUs (Intel Xeon).", "r²SCAN single point (8 atoms, 256 k-points): 5 s on 4 vCPUs (AMD EPYC).", "Together these used 52 vCPU-seconds."]}}